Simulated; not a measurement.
{"material": "amorphous Si₀.₈Sn₀.₂O₂ on 4H-SiC", "family": "amorphous insulators on GaN and silicon carbide", "design": {"channel": "4H-SiC", "host": "Si", "guest": "Sn", "share": 0.2, "nitrogen": 0}, "what": "one cell of amorphous Si₀.₈Sn₀.₂O₂", "formula": "Sn8O80Si32", "method": "Quenched from the melt with the learned potential PET-MAD, which also gave the vibrations, and relaxed with its cell in r²SCAN (our DFT code). The gap with vibrations is from one snapshot, so its difference from the gap at rest is noisy. A gap is at Γ. It passes over one filled level for every 20 anions, and up to as many empty ones that are spread over fewer than ten atoms. The optical permittivity is from r²SCAN in VASP.", "check_against_measurements": {"summary": "Barriers for holes were compared with 18 photoemission values from three groups, mostly of simple oxides on GaN. A change of insulator within one group's values was 0.63 eV off, against 1.03 eV for predicting no change, but among the metal oxides alone it was hardly better than predicting no change. Barriers for electrons failed the same check (1.6 eV off, no better than no change), and oxynitrides, the interface's own dipole and the other properties are unchecked.", "properties": {"barrier for holes": {"bar": "missed, with an error in a change of 0.63 eV, where 0.5 was allowed and predicting no change gives 1.03", "least_change_taken_as_resolved": "0.65 eV"}}, "failed": {"barrier for electrons": "an error in a change of 1.63 eV, against a bar of 0.50 and 1.60 for predicting no change"}}, "known_limit": "Against 12 measured cases on GaN and SiC, ten of this method's conduction edges were within about 0.8 eV, as often high as low. MgO's was about 3 eV too low, and that of an oxide of Al and Ti 1.5 eV too high. So a change in the barrier for electrons between insulators was no better than predicting none.", "caveats": ["By our own rule, a cell is partly crystallised if its cations' strongest Bragg peak is over half a perfect crystal's. Glassy ones have 0.15 to 0.4 of it, and some lie between.", "The hybrid's gaps of these glasses can miss those of real films by about 2 eV either way. Silica's is 9.9 eV against a measured 8.9 (Afanas'ev and Stesmans, 2000), and MgO's barriers on GaN are 2.3 eV for holes and 0.1 for electrons, against a measured 1.2 and 2.8 (Supardan and colleagues, 2019)."], "quench_ps": 13.8, "partly_crystallised": false, "density_g_cm3": 2.886, "optical_permittivity_zz": 2.333, "gap_ev": {"r2scan": 4.009, "hse06": 5.172, "dielectric_dependent_pbe0": 7.854, "dielectric_dependent_pbe0_with_vibrations": 7.679}, "cations": {"Si": {"anions_around": 4.0, "median_bond_angstrom": 1.619}, "Sn": {"anions_around": 5.375, "median_bond_angstrom": 2.013}}, "largest_force_left_ev_angstrom": 0.05, "structure_from_learned_potential": {"lattice_angstrom": [[12.154, 0.0, 0.0], [0.0, 12.154, 0.0], [0.0, 0.0, 12.154]], "sites_fractional": [["O", 0.8585, 0.9888, 0.2447], ["Si", 0.2065, 0.9707, 0.1646], ["Sn", 0.058, 0.8071, 0.0274], ["Si", 0.3306, 0.0534, 0.7127], ["O", 0.2891, 0.7447, 0.5628], ["O", 0.1163, 0.8722, 0.1653], ["O", 0.1784, 0.5488, 0.5597], ["O", 0.6345, 0.0021, 0.8454], ["O", 0.0296, 0.3984, 0.4762], ["Si", 0.1604, 0.5737, 0.0666], ["O", 0.6284, 0.9487, 0.6084], ["Si", 0.8977, 0.2912, 0.1636], ["O", 0.139, 0.2453, 0.3632], ["O", 0.5625, 0.312, 0.0673], ["Sn", 0.6221, 0.8098, 0.0162], ["Si", 0.6701, 0.875, 0.5071], ["O", 0.7257, 0.9305, 0.0744], ["Si", 0.2519, 0.5254, 0.2905], ["O", 0.2537, 0.8197, 0.7625], ["Si", 0.6437, 0.343, 0.1699], ["O", 0.4045, 0.1562, 0.1276], ["O", 0.3684, 0.4569, 0.307], ["O", 0.9848, 0.0728, 0.8249], ["O", 0.7345, 0.7498, 0.9176], ["O", 0.9563, 0.3296, 0.2791], ["O", 0.8835, 0.7995, 0.1456], ["Sn", 0.2601, 0.1941, 0.2697], ["O", 0.6642, 0.4747, 0.1735], ["Sn", 0.4834, 0.5411, 0.3786], ["O", 0.5394, 0.8548, 0.1932], ["O", 0.8217, 0.6152, 0.2389], ["O", 0.7606, 0.9438, 0.4381], ["Si", 0.6765, 0.47, 0.5485], ["O", 0.9108, 0.8104, 0.3555], ["O", 0.9575, 0.2806, 0.8327], ["O", 0.3527, 0.3085, 0.9881], ["O", 0.1931, 0.4574, 0.9984], ["O", 0.6137, 0.1906, 0.652], ["Si", 0.9457, 0.9568, 0.7558], ["Sn", 0.0365, 0.1108, 0.0041], ["O", 0.2133, 0.0347, 0.7738], ["O", 0.1695, 0.6876, 0.002], ["O", 0.3253, 0.9226, 0.1296], ["Si", 0.2273, 0.3278, 0.0313], ["Si", 0.4567, 0.2375, 0.0326], ["O", 0.857, 0.8967, 0.8285], ["Si", 0.2845, 0.3024, 0.6832], ["Si", 0.837, 0.7452, 0.2622], ["Sn", 0.6884, 0.0587, 0.7073], ["O", 0.9719, 0.1711, 0.6292], ["O", 0.7136, 0.7833, 0.2919], ["O", 0.2257, 0.3108, 0.1621], ["O", 0.7979, 0.1583, 0.7704], ["Si", 0.8474, 0.7643, 0.857], ["O", 0.1294, 0.9145, 0.9257], ["O", 0.551, 0.0791, 0.2703], ["Si", 0.1113, 0.4305, 0.577], ["Si", 0.8734, 0.9411, 0.3688], ["O", 0.5088, 0.6779, 0.3062], ["O", 0.7283, 0.7642, 0.5551], ["O", 0.3389, 0.9564, 0.6185], ["O", 0.9478, 0.9663, 0.0382], ["Si", 0.9393, 0.5045, 0.0279], ["Si", 0.7349, 0.5826, 0.1363], ["O", 0.3861, 0.3887, 0.6817], ["Si", 0.5171, 0.035, 0.8953], ["Si", 0.9257, 0.1818, 0.7576], ["O", 0.9869, 0.5023, 0.9048], ["O", 0.9282, 0.3803, 0.0717], ["O", 0.6319, 0.673, 0.7262], ["O", 0.1415, 0.4579, 0.313], ["O", 0.5675, 0.8471, 0.4239], ["O", 0.0462, 0.4445, 0.6891], ["O", 0.4573, 0.7895, 0.6953], ["O", 0.9403, 0.1748, 0.1165], ["Si", 0.4501, 0.4996, 0.6604], ["Si", 0.0652, 0.3542, 0.3542], ["O", 0.9512, 0.0255, 0.4431], ["O", 0.9558, 0.7339, 0.9267], ["O", 0.2448, 0.5773, 0.17], ["O", 0.425, 0.0219, 0.8011], ["O", 0.0317, 0.5646, 0.1066], ["Si", 0.1662, 0.9121, 0.7998], ["O", 0.3933, 0.2106, 0.358], ["Si", 0.5225, 0.1946, 0.3319], ["Si", 0.9011, 0.0867, 0.5507], ["O", 0.6473, 0.677, 0.1105], ["Si", 0.2759, 0.6231, 0.5143], ["O", 0.4403, 0.5882, 0.7578], ["Si", 0.6754, 0.2238, 0.5396], ["O", 0.1228, 0.2619, 0.9729], ["O", 0.7246, 0.3477, 0.5368], ["O", 0.7638, 0.5572, 0.5961], ["O", 0.0562, 0.8942, 0.7227], ["Si", 0.5814, 0.7895, 0.3025], ["O", 0.7635, 0.2838, 0.1748], ["O", 0.5124, 0.9533, 0.0036], ["Si", 0.8476, 0.9313, 0.1228], ["O", 0.1693, 0.0737, 0.0848], ["O", 0.5141, 0.7444, 0.9048], ["O", 0.5911, 0.1939, 0.4446], ["O", 0.57, 0.3074, 0.2746], ["Sn", 0.4638, 0.998, 0.1599], ["O", 0.7846, 0.1448, 0.5272], ["O", 0.3337, 0.1784, 0.6694], ["Si", 0.3371, 0.8274, 0.6575], ["O", 0.8745, 0.9894, 0.6448], ["O", 0.2192, 0.3213, 0.7961], ["Si", 0.7434, 0.6765, 0.6548], ["O", 0.2062, 0.3352, 0.5806], ["O", 0.8174, 0.557, 0.0347], ["O", 0.5062, 0.1601, 0.9369], ["Sn", 0.0771, 0.388, 0.8384], ["O", 0.4001, 0.5574, 0.5383], ["O", 0.8449, 0.7032, 0.7365], ["Si", 0.5141, 0.7023, 0.7804], ["O", 0.5732, 0.4665, 0.6318], ["O", 0.2292, 0.0359, 0.2807], ["O", 0.2714, 0.6256, 0.3813], ["O", 0.6288, 0.5082, 0.4292]]}, "structure_after_r2scan": {"lattice_angstrom": [[12.147, -0.053, -0.287], [-0.053, 12.067, -0.434], [-0.287, -0.434, 12.303]], "sites_fractional": [["O", 0.8718, 0.9883, 0.2615], ["Si", 0.2304, 0.9568, 0.163], ["Sn", 0.063, 0.8043, 0.032], ["Si", 0.3161, 0.0537, 0.7288], ["O", 0.2738, 0.7354, 0.5726], ["O", 0.141, 0.8584, 0.1715], ["O", 0.1817, 0.5299, 0.5485], ["O", 0.6267, 0.0073, 0.8338], ["O", 0.0339, 0.3748, 0.459], ["Si", 0.1521, 0.5667, 0.0647], ["O", 0.624, 0.9678, 0.601], ["Si", 0.9006, 0.2855, 0.1396], ["O", 0.1539, 0.2313, 0.3375], ["O", 0.5513, 0.3181, 0.0815], ["Sn", 0.6278, 0.8089, 0.023], ["Si", 0.6669, 0.8864, 0.5041], ["O", 0.7368, 0.9286, 0.0851], ["Si", 0.2509, 0.5162, 0.2837], ["O", 0.2381, 0.8221, 0.7711], ["Si", 0.6494, 0.3446, 0.1732], ["O", 0.3975, 0.1542, 0.111], ["O", 0.3713, 0.4555, 0.2942], ["O", 0.9773, 0.0768, 0.8423], ["O", 0.7383, 0.7466, 0.9239], ["O", 0.9657, 0.3165, 0.2568], ["O", 0.8883, 0.7936, 0.1578], ["Sn", 0.2758, 0.1889, 0.2425], ["O", 0.663, 0.478, 0.1819], ["Sn", 0.4805, 0.55, 0.3732], ["O", 0.5374, 0.8522, 0.1844], ["O", 0.8241, 0.6135, 0.2409], ["O", 0.7633, 0.9482, 0.4437], ["Si", 0.6713, 0.4736, 0.5458], ["O", 0.9124, 0.8099, 0.3678], ["O", 0.9747, 0.2948, 0.8424], ["O", 0.3511, 0.3105, 0.9807], ["O", 0.1723, 0.4433, 0.9919], ["O", 0.6187, 0.2108, 0.6517], ["Si", 0.9306, 0.9606, 0.7694], ["Sn", 0.0519, 0.0907, 0.0117], ["O", 0.1983, 0.039, 0.7839], ["O", 0.1654, 0.6764, 0.0], ["O", 0.3251, 0.918, 0.0815], ["Si", 0.225, 0.3162, 0.0218], ["Si", 0.4524, 0.2397, 0.0293], ["O", 0.8457, 0.9078, 0.8443], ["Si", 0.2785, 0.305, 0.6902], ["Si", 0.8384, 0.7447, 0.2677], ["Sn", 0.6817, 0.0787, 0.7122], ["O", 0.9759, 0.1683, 0.6538], ["O", 0.7147, 0.7867, 0.2894], ["O", 0.2333, 0.3158, 0.1526], ["O", 0.7993, 0.1734, 0.784], ["Si", 0.8431, 0.7733, 0.8607], ["O", 0.1255, 0.9292, 0.9391], ["O", 0.559, 0.0846, 0.2516], ["Si", 0.1084, 0.4169, 0.566], ["Si", 0.8777, 0.9418, 0.3826], ["O", 0.5103, 0.6781, 0.2964], ["O", 0.7169, 0.7739, 0.553], ["O", 0.3181, 0.9532, 0.6314], ["O", 0.9617, 0.9508, 0.06], ["Si", 0.9319, 0.4996, 0.0219], ["Si", 0.733, 0.5786, 0.1378], ["O", 0.3807, 0.3884, 0.674], ["Si", 0.5178, 0.0359, 0.8977], ["Si", 0.9292, 0.1883, 0.7778], ["O", 0.9707, 0.5139, 0.8997], ["O", 0.9375, 0.3739, 0.056], ["O", 0.6235, 0.6909, 0.7185], ["O", 0.1438, 0.4488, 0.31], ["O", 0.5668, 0.8579, 0.4128], ["O", 0.0385, 0.4497, 0.6708], ["O", 0.4418, 0.7945, 0.7081], ["O", 0.9319, 0.165, 0.0869], ["Si", 0.4486, 0.497, 0.654], ["Si", 0.0746, 0.3375, 0.3368], ["O", 0.9564, 0.0237, 0.467], ["O", 0.9583, 0.7424, 0.9202], ["O", 0.2376, 0.57, 0.1689], ["O", 0.4089, 0.0181, 0.8176], ["O", 0.0251, 0.5674, 0.1032], ["Si", 0.1538, 0.9175, 0.81], ["O", 0.4078, 0.2276, 0.3373], ["Si", 0.5361, 0.1978, 0.3254], ["Si", 0.8997, 0.0865, 0.5701], ["O", 0.6492, 0.674, 0.1075], ["Si", 0.2726, 0.6133, 0.513], ["O", 0.442, 0.5891, 0.7536], ["Si", 0.6789, 0.2287, 0.54], ["O", 0.145, 0.2174, 0.9684], ["O", 0.7254, 0.3535, 0.5304], ["O", 0.7562, 0.5677, 0.5962], ["O", 0.0382, 0.8917, 0.7392], ["Si", 0.5819, 0.7923, 0.2934], ["O", 0.7678, 0.2892, 0.1512], ["O", 0.5283, 0.9614, 0.0039], ["Si", 0.8586, 0.9258, 0.1381], ["O", 0.165, 0.0728, 0.134], ["O", 0.5169, 0.7469, 0.907], ["O", 0.5946, 0.1847, 0.4437], ["O", 0.6019, 0.3048, 0.2839], ["Sn", 0.4574, 0.9959, 0.1521], ["O", 0.7895, 0.1518, 0.5395], ["O", 0.3249, 0.1791, 0.6933], ["Si", 0.3198, 0.826, 0.6691], ["O", 0.8626, 0.9929, 0.6577], ["O", 0.2164, 0.3475, 0.7984], ["Si", 0.7336, 0.6913, 0.6509], ["O", 0.1945, 0.317, 0.5862], ["O", 0.8081, 0.5418, 0.0365], ["O", 0.513, 0.1658, 0.9364], ["Sn", 0.0727, 0.4174, 0.8225], ["O", 0.3991, 0.5555, 0.5361], ["O", 0.8375, 0.7209, 0.7344], ["Si", 0.5102, 0.7081, 0.7806], ["O", 0.5701, 0.4626, 0.6252], ["O", 0.3089, 0.0199, 0.264], ["O", 0.2724, 0.6191, 0.3816], ["O", 0.622, 0.5116, 0.4296]]}, "run_times": ["r²SCAN and HSE06 on the channel's crystal in our DFT code (8 atoms): 8 s on 16 vCPUs (Intel Xeon).", "melt, quench and vibrations of the glass with PET-MAD, 6 runs (120 atoms): 2,360 to 2,807 s each on 4 vCPUs (AMD EPYC).", "r²SCAN relaxation of the glass in our DFT code, 6 runs (120 atoms): 118 to 1,053 s each on 16 vCPUs (AMD EPYC, Intel Xeon).", "levels of the glass in our DFT code, once with HSE06 and twice with dielectric-dependent PBE0, 6 runs (120 atoms): 264 to 503 s each on 16 vCPUs (AMD EPYC, Intel Xeon).", "melt and quench of the insulator on the channel with PET-MAD, 10 runs (285 atoms): 731 to 1,757 s each on 16 vCPUs (AMD EPYC, Intel Xeon).", "r²SCAN relaxation of the stack in our DFT code, 10 runs (381 atoms): 177 to 493 s each on 16 vCPUs (AMD EPYC, Intel Xeon)."]}